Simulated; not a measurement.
{"formula": "C8H16N2O2", "space_group": "P2_1/c", "property": "Bader charges", "method": {"name": "r²SCAN+rVV10, with Bader's analysis of the density", "program": "our DFT code", "known_error": "In our tests on over 100 crystals, our DFT code's and VASP's mean charges of an element differed by 0.01 e in the median, and by about 0.3 e at most, in perchlorates, where our DFT code's match a calculation with all the electrons."}, "notes": ["Sites are numbered by element in the order of the structure's list, and are given only where an element's atoms differ by 0.05 e or more.", "A Bader charge is not an oxidation state: in a salt it's usually smaller, and in an alloy it also counts how the atoms share the space.", "Our own script averages the atoms' charges, and gives any maximum of the density on a bond between two like atoms of a non-metal or metalloid to those atoms.", "The remaining notes are on the crystal's structure and ground state.", "In a crystal of molecules, the gap in r²SCAN+rVV10 was typically 35 to 45% narrower than by G₀W₀ in our tests."], "structure": {"cell": {"a": 4.709, "b": 10.693, "c": 10.329, "beta": 114.34}, "sites": [["C", "4e", 0.0218, 0.1171, 0.3816], ["C", "4e", 0.0863, 0.6664, 0.7168], ["C", "4e", 0.2083, 0.6998, 0.2318], ["C", "4e", 0.2581, 0.6452, 0.3768], ["H", "4e", 0.0471, 0.6263, 0.6137], ["H", "4e", 0.1339, 0.1635, 0.7714], ["H", "4e", 0.0348, 0.639, 0.3855], ["H", "4e", 0.2545, 0.6079, 0.7995], ["H", "4e", 0.3206, 0.5474, 0.058], ["H", "4e", 0.3589, 0.5516, 0.391], ["H", "4e", 0.4289, 0.6982, 0.2203], ["H", "4e", 0.4135, 0.7056, 0.4617], ["O", "4e", 0.3028, 0.115, 0.4068], ["N", "4e", 0.0973, 0.5408, 0.0504]], "relaxed_in": "r²SCAN+rVV10", "starting_structure": "a measured one from the Crystallography Open Database"}, "values": {"mean_charges_e": {"C": 0.37, "H": 0.09, "O": -1.27, "N": -0.93}, "charges_of_unlike_sites_e": {"C1": 1.49, "C2": -0.02, "C3": 0.05, "C4": -0.03, "H1": 0.01, "H2": 0.01, "H3": 0.01, "H4": 0.03, "H5": 0.54, "H6": 0.01, "H7": 0.05, "H8": 0.05}, "mean_basin_volumes_Å3": {"C": 8.3, "H": 6.5, "O": 16.1, "N": 13.3}}, "ground_state": {"method": "r²SCAN+rVV10", "program": "our DFT code", "energy_above_hull_meV_per_atom": 116, "magnetic_order": "none"}, "notes_on_the_results": {"notes": ["The basins leave out 3% of the cell, where the density is under 0.001 electrons per bohr³.", "The remaining notes are on the crystal's structure and ground state.", "Its volume ends 8% smaller than in the measured structure from which it began. The calculation leaves out thermal and zero-point expansion."]}, "run_times": {"this_property": ["Our DFT code, r²SCAN+rVV10 single point with Bader charges (56 atoms, 84 k-points): 23 s on 16 vCPUs (AMD EPYC)."]}}